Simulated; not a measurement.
{"formula": "Sr3PdIn3Sn2", "space_group": "P-62m", "property": "orbital make-up of the electronic states", "method": {"name": "r²SCAN, with Löwdin's projections of the states", "program": "our DFT code", "known_error": "In our tests on 61 crystals, our DFT code and VASP agreed within 0.05 eV on a centre and 1 point on a share nine times in ten, but another choice of orbitals often changes a share by 10 to 60% of itself, and typically moves a centre by 0.1 eV, or by 0.3 for an early metal's d and 0.7 for a metal's p."}, "notes": ["Our DFT code projects the states on free atoms' orbitals, made orthogonal by Löwdin's method, and our own script averages over energy, so counts and shares are approximate.", "A shell's centre is the mean energy of the middle 80% of its filled states, over all its element's atoms, and its marks are the means around their 10% and 90% points. Its count includes its share of the bonds, so a formally empty shell has one too.", "Energies are from the Fermi level, and states are counted down to −12 eV, or −17 for In 5s, In 5p, Sn 5s and Sn 5p. A shell may have gaps between its marks, so its centre is a mean and needn't be a level. Weight in a distant band can pull a mark far out, and the centre too.", "Densities of states are of both spins, and are converged to about 5%, except beside narrow peaks and in dips. Those at the Fermi level are averaged over about 0.1 eV, so beside a steep edge they take in its tail.", "The rest of the states lies in shells that aren't named, such as most elements' outer s, or in no orbital, as between the atoms. Most metals' empty p shells aren't projected on, so their neighbours' counts and shares take in part of that weight.", "The empty d shell of Sr is projected on for the shares, and not for the counts.", "The d shell of Sr is wide enough to take in part of the neighbours' states, so its weight at the Fermi level can be too high.", "These states are calculated without spin–orbit coupling, which would split In 5p and Sn 5p."], "values": {"filled_shells": {"Pd 4d": {"electrons_per_atom": 9.4, "centre_eV": -2.66, "lower_mark_eV": -3.4, "upper_mark_eV": -2.0}, "In 5s": {"electrons_per_atom": 1.3, "centre_eV": -5.38, "lower_mark_eV": -8.0, "upper_mark_eV": -1.5}, "In 5p": {"electrons_per_atom": 2.3, "centre_eV": -2.44, "lower_mark_eV": -6.7, "upper_mark_eV": -0.3}, "Sn 5s": {"electrons_per_atom": 1.5, "centre_eV": -7.07, "lower_mark_eV": -8.3, "upper_mark_eV": -3.5}, "Sn 5p": {"electrons_per_atom": 3.4, "centre_eV": -1.7, "lower_mark_eV": -4.6, "upper_mark_eV": -0.5}}, "states_at_the_fermi_level_per_eV_per_atom": 0.39, "mean_states_per_eV_per_atom_in_ranges_from_the_fermi_level": {"−1.5 to 0 eV": 0.57, "−0.3 to 0 eV": 0.59, "0 to 0.3 eV": 0.31, "0 to 1.5 eV": 0.35}, "shares_at_the_fermi_level_percent": {"In 5p": 31, "Sr 4d": 26, "Sn 5p": 23, "In 5s": 9, "Pd 4d": 5, "Sn 5s": 1, "the rest": 5}, "states_at_the_fermi_level_per_eV_per_atom_of_its_element": {"Sr 4d": 0.31, "Pd 4d": 0.16, "In 5s": 0.1, "In 5p": 0.36, "Sn 5s": 0.023, "Sn 5p": 0.4}}, "structure": {"cell": {"a": 7.792, "c": 4.803}, "sites": [["Sr", "3f", 0.4055, 0, 0], ["Pd", "1a", 0, 0, 0], ["In", "3g", 0.7705, 0, 0.5], ["Sn", "2d", "1/3", "2/3", 0.5]], "relaxed_in": "r²SCAN", "starting_structure": "a calculated one from the Alexandria database"}, "ground_state": {"method": "r²SCAN", "program": "our DFT code", "energy_above_hull_meV_per_atom": 33, "magnetic_order": "none"}, "notes_on_the_results": {"notes": ["Within 1.5 eV of the Fermi level the density of states, per eV and atom and averaged over about 0.1 eV, is highest (0.66) at −0.70 eV. Within 1.5 eV of the Fermi level it is lowest (0.20) at +0.50 eV."]}, "run_times": {"this_property": ["Our DFT code, r²SCAN single point with density of states, 2 runs (9 atoms, 288 k-points, 1,400-point k-mesh for the density of states): 30 s each on 16 vCPUs (AMD EPYC).", "Of these, the runs added for the analysis of the shells (methods run: r²SCAN) used 8.0 vCPU-minutes.", "Of these, the runs added for the analysis of the Fermi level (methods run: r²SCAN) used 8.0 vCPU-minutes.", "A calculation may also rest on runs that weren't added for it."]}}